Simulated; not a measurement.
{"formula": "Li3Pu2Cl8", "space_group": "P-1", "property": "band gap", "method": {"name": "HSE06, without phonons or spin–orbit coupling", "program": "dft", "known_error": "We have no test on such magnets, and in our tests on four magnetic dioxides of actinides HSE06 missed the measured gap by 0.3 eV on average."}, "notes": ["Spin–orbit coupling, which is left out, splits the 5f bands of plutonium, and may change this gap markedly.", "HSE06 with spin–orbit coupling isn't set up here for magnets.", "Coordinates of k are in the reciprocal axes of the conventional cell.", "The remaining notes are on the crystal's structure and ground state.", "A partly filled 5f shell has several states in r²SCAN, and a calculation can end in one that is up to 0.1 eV per atom above the lowest, with another gap and another ranking of the magnetic orders. An order of the 5f electrons can distort a crystal far more here than it really does: in our tests it strained a cubic one by 3.5%. In our tests, r²SCAN put plutonium's dihalides, Pu₂Cl₅ and Pu₂Br₅ 50 to 150 meV per atom below mixtures of the metal and the trihalide. That is doubtful, since a study of the phase diagram of Pu and PuCl₃ found no lower chloride (Los Alamos report LADC-5728).", "r²SCAN puts the filled 5f levels of plutonium too high and the empty ones too low, so the real gap may be much wider than r²SCAN's, as it was by 1.5 to 2 eV in our tests of three dioxides.", "r²SCAN can choose the wrong magnetic order, or give one to a crystal that really has none."], "caution": "The crystal's structure or ground state is in some doubt; see the notes after the results.", "structure": {"cell": {"a": 6.458, "b": 7.412, "c": 7.724, "alpha": 116.24, "beta": 106.65, "gamma": 90.8}, "sites": [["Li", "1a", 0, 0, 0], ["Li", "2i", 0.4968, 0.2564, 0.9911], ["Pu", "2i", 0.1866, 0.7361, 0.4806], ["Cl", "2i", 0.0859, 0.6462, 0.7718], ["Cl", "2i", 0.0913, 0.1142, 0.7625], ["Cl", "2i", 0.4098, 0.0912, 0.211], ["Cl", "2i", 0.4364, 0.5962, 0.229]], "relaxed_in": "r²SCAN", "starting_structure": "a calculated one from the Alexandria database"}, "values": {"band_gap_eV": 0.42, "gap_type": "direct", "valence_top_at": "zone-boundary point k = (0.5, 0.5, −0.5)", "conduction_bottom_at": "zone-boundary point k = (0.5, 0.5, −0.5)", "least_direct_gap_eV": 0.42, "band_gap_with_spin_orbit_eV": null}, "ground_state": {"method": "r²SCAN", "program": "dft", "energy_above_hull_meV_per_atom": 58, "band_gap_eV": 0.16, "band_gap_with_spin_orbit_eV": 0.0, "magnetic_order": "ferromagnetic", "kind_of_order_is_decided_in_this_method": false}, "notes_on_the_results": {"notes": ["Both edges belong to the majority spin.", "The valence bands are as high at the zone-boundary point k = (0.5, 0, 0), to within 0.01 eV.", "The conduction bands are as low at a point near k = (0.25, 0.33, 0), to within 0.01 eV.", "The remaining notes are on the crystal's structure and ground state.", "The crystal's relaxation began in space group C2/m with 13 atoms in the primitive cell, and didn't keep that symmetry.", "The ground state's moments on plutonium are the spins alone, without the orbital moments that spin–orbit coupling brings. The real moments on plutonium, and their order, may be quite different, or they may vanish.", "The magnetic order is undecided, since the lowest states are too close to rank with confidence."]}, "run_times": {"this_property": ["HSE06 single point with band energies, 3 runs (13 atoms, 36 k-points, spin-polarised): from 11 min (bands at 6 k-points) to 17 min (bands at 14 k-points) on 16 vCPUs (Intel Xeon), summing to 39 min.", "PBEsol+U single point, 2 runs (13 atoms, 8 k-points, spin-polarised): 12 s to 2.0 min each on 4 vCPUs (Intel Xeon).", "PBEsol+U search for the lowest filling of the orbitals (13 atoms, 8 k-points, spin-polarised, light settings): 2.4 min on 4 vCPUs (Intel Xeon).", "Together these used 11 vCPU-hours."]}}